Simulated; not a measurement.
{"formula": "Sc2AuZn", "space_group": "P4/mmm", "property": "relaxed structure and formation energy", "method": {"name": "r²SCAN", "program": "our DFT code", "known_error": "On alloys and other crystals with few anions or none in our tests, it missed measured formation enthalpies by 0.05 eV per atom and volumes by 1.5% on average. Its competing phases and elements may have used any of our builds. Put on one zero, their energies agreed within 0.13 meV per atom in nine of ten, but about one magnetic run in fifty ended in another state."}, "notes": ["A learned potential took the relaxation's first steps, and DFT finished it. No distortion of lower symmetry was looked for, except any that an order of spins or orbitals brings, so the crystal may be unstable against one.", "The values with spin–orbit coupling rest on a further run, with no atom moved. All the others leave it out. In our tests on six compounds, our DFT code and VASP differed by 0.01 eV per atom on average in the coupling's effect on the formation energy.", "The hull is built from a list of measured and predicted phases of these elements, in the same method. Most of those were relaxed by a learned potential and then loosely by DFT, which in a few left the potential's cell as it was.", "In our tests the cohesive energies of 22 transition metals missed by 0.4 eV per atom on average, and a compound carries its elements' errors in proportion.", "The states at the Fermi level are averaged over about 0.1 eV.", "The formation energy is relative to hcp Sc (ferromagnetic in r²SCAN, unlike the real metal; the moments lower that metal by about 40 meV per Sc atom), fcc Au and hcp Zn."], "values": {"formation_energy_eV_per_atom": -0.645, "energy_above_hull_meV_per_atom": 6, "cohesive_energy_eV_per_atom": 3.88, "band_gap_eV": 0.0, "states_at_fermi_level_per_eV_per_atom": 0.54, "unenhanced_sommerfeld_coefficient_mJ_per_K2_per_mol_of_atoms": 1.27, "density_g_per_cm3": 7.76, "volume_Å3_per_atom": 18.85, "magnetic_order": "none", "formation_energy_with_spin_orbit_eV_per_atom": -0.664, "band_gap_with_spin_orbit_eV": 0.0, "states_at_fermi_level_with_spin_orbit_per_eV_per_atom": 0.54, "dimensions_of_bonding": 3, "is_polar": false, "nearest_neighbours_Å": {"Sc–Zn": 2.89, "Sc–Au": 2.92}, "neighbours": {"Sc": "4 Zn at 2.89 Å, 4 Au at 2.92 Å and 6 Sc (1 at 3.26, 1 at 3.35 and 4 at 3.38 Å)", "Au": "8 Sc at 2.92 Å, 2 Zn at 3.31 Å and 4 Au at 3.38 Å", "Zn": "8 Sc at 2.89 Å and 2 Au at 3.31 Å"}, "shortest_distances_of_other_pairs_Å": {"Zn–Zn": 3.38}, "lowest_mixture_of_other_formulas": [{"formula": "Sc4AuZn3", "space_group": "P4/mmm", "share_of_atoms": 0.5, "formation_energy_eV_per_atom": -0.53, "structure_is_by_analogy": true}, {"formula": "Sc4Au3Zn", "space_group": "R-3m", "share_of_atoms": 0.5, "formation_energy_eV_per_atom": -0.754, "structure_is_from": "Alexandria"}], "energy_above_that_mixture_meV_per_atom": -3}, "structure": {"cell": {"a": 3.377, "c": 6.611}, "sites": [["Sc", "2g", 0, 0, 0.2535], ["Au", "1c", 0.5, 0.5, 0], ["Zn", "1d", 0.5, 0.5, 0.5]], "relaxed_in": "r²SCAN", "before_relaxation": {"source": "a calculated one from the Open Quantum Materials Database", "space_group": "P4/mmm", "cell": {"a": 3.398, "c": 6.638}, "sites": [["Sc", "2g", 0, 0, 0.2543], ["Au", "1c", 0.5, 0.5, 0], ["Zn", "1d", 0.5, 0.5, 0.5]]}}, "notes_on_the_results": {"notes": ["The crystal lies 6 meV per atom above another structure of this formula, one from OQMD in space group P4/mmm too but with its atoms arranged differently. That structure has a formation energy of −0.651 eV per atom and 18.9 Å³ per atom, and is listed with 4 atoms in its primitive cell. On its own mesh of k-points, that structure's gap is zero in r²SCAN.", "No lower state came from starting with parallel or opposed spins."]}, "run_times": {"relaxation_and_ground_state": ["The learned potential PET-MAD, first guess at the structure, which DFT may not use (4 atoms): 13 s on 4 vCPUs (AMD EPYC).", "Our DFT code, r²SCAN single point, 11 runs: from 6 s (4 atoms, 432 k-points, light settings) to 16 s (8 atoms, 256 k-points, spin-polarised, light settings) on 4 vCPUs (AMD EPYC), summing to 1.8 min.", "Our DFT code, r²SCAN relaxation (4 atoms, 486 k-points, 4 steps): 9 s on 4 vCPUs (AMD EPYC).", "Our DFT code, r²SCAN relaxation (4 atoms, 2,744 k-points, 4 steps): 8 s on 16 vCPUs (AMD EPYC).", "Our DFT code, r²SCAN single point with band energies (4 atoms, 576 k-points, bands at 270 k-points): 10 s on 4 vCPUs (AMD EPYC).", "Our DFT code, r²SCAN single point with density of states (4 atoms, 1,728 k-points): 19 s on 4 vCPUs (AMD EPYC).", "Our DFT code, r²SCAN+SOC single point with density of states (4 atoms, 1,728 k-points): 12 s on 16 vCPUs (AMD EPYC).", "Together these used 16 vCPU-minutes."]}}